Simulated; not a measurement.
{"material": "ScNiSi on AlN(000-1)", "family": "contacts to nitride semiconductors", "design": {"semiconductor": "AlN", "face": "(000-1)", "contact": "ScNiSi"}, "name": "ScNiSi on AlN(000-1)", "semiconductor": "AlN", "semiconductor_face": "(000-1)", "contact": "ScNiSi", "contact_structure": "relaxed from COD 1523283", "contact_space_group": "Pnma", "spin": "none, so any magnetic order is left out", "terminating_element": null, "segregated_element": null, "method": "Periodic cells of alternating semiconductor and contact, each with two interfaces and its own orientation of the contact, which takes the strain. The learned potential PET-MAD chose each cell's endings and arrangement. Our DFT code then relaxed all but the semiconductor's middle in r²SCAN (PAW, 480 eV). A barrier joins r²SCAN's Fermi level to the bulk's HSE06 band edges through the electrostatic potential in that middle, with spin–orbit coupling in the valence edge. It is the named face's, and the interface energy is the mean of that face's and the opposite one's. The interface energy is against the bulk semiconductor and the strained contact, whose strain energy is the learned potential's, at the chemical potentials given, which are in the middle of any range that is left free, and against the pure element for any added atoms. That with no reservoir has each cell at the potentials that favour it least, of those that the two crystals allow. A relaxation has settled once its forces are under 0.12 eV/Å and the next step promises under 0.03 eV, or once they are under 0.35 eV/Å and two steps have gained under 0.03 eV.", "check_against_measurements": {"summary": "This method failed its comparison with measurements on such contacts. Against published electron barriers of 13 contacts on GaN and AlN, it was 1.16 eV off (root mean square), though studies of n-type and p-type layers differ by more than that among themselves. Within one study, the difference between two contacts was 1.00 eV off, which is worse than the 0.42 eV of predicting none. AlGaN₂, BN, most compounds and interface energies are unchecked. That comparison came before the search was made to favour stoichiometric faces, and a rerun of most of its cases was still worse than predicting none. The calculated gaps of GaN and AlN are 3.15 and 5.61 eV, against a measured 3.43 (Liu et al., MRS Proceedings) and 6.02 (Physical Review B 82, 075208, 2010). So these values are this method's, and aren't known to be a real contact's.", "properties": {}}, "notes": ["with one cell, the barrier is that of the arrangement found, and another search could give a different one", "on this polar face the barrier is rough, as the potential's slope in the semiconductor's middle is followed in a straight line to the face", "every interface is clean and at 0 K; the search lets the outer 3 to 4 Å of each crystal mix, which for a reactive metal can take up most or all of the contact, as that may be only 11 Å thick", "the search is short and can miss the lowest arrangement, and the barriers have no image lowering or band bending", "the k-mesh is shifted to leave out the zone's centre, so states at a band's very edge aren't sampled; a negative barrier means that the Fermi level lies in the band, and its size is rough", "VASP supplied the band edges' small steps from the k-mesh to the true extrema, and the spin–orbit shift", "in choosing the cells, any more or less N than a stoichiometric face has was priced at whichever end of the semiconductor's range of chemical potentials favours it least", "the search could add or remove outer atoms, so the element that meets the contact needn't be the one that usually ends this face"], "electron_barrier_eV": 1.58, "hole_barrier_eV": 4.03, "hse06_band_gap_eV": 5.61, "interface_energy_J_per_m2": 1.87, "interface_energy_with_no_reservoir_J_per_m2": 2.12, "values_are": "means over the cells", "cells_without_a_result": 0, "barrier_standard_error_eV": 0.27, "barrier_standard_error_is": "from the 0.27 eV by which such a contact's cells usually scatter", "chemical_potentials_against_the_elements_eV": {"Al": -1.63, "N": -1.63, "Sc": -0.92, "Ni": -0.92, "Si": -0.92}, "cells": [{"contact_face": "(100)", "contact_strains_percent": [3.0, 3.0], "area_angstrom2": 58.5, "formula": "Al63N63Ni16Sc17Si16", "electron_barrier_eV": 1.58, "hole_barrier_eV": 4.03, "interface_energy_J_per_m2": 1.87, "rough_electron_barrier_at_the_opposite_face_eV": 2.99, "k_mesh": [4, 4, 1], "largest_force_eV_per_angstrom": 0.109, "relaxation_settled": true, "thickest_mixed_layer_angstrom": 0.0, "contact_atoms": 49, "contact_atoms_over_3.6_angstrom_from_the_semiconductors": 35, "structure_from_the_learned_potential": {"lattice_angstrom": [[6.212, 5.38, 0.0], [-7.765, 2.69, 0.0], [-1.639, 1.664, 35.719]], "species": ["Si", "Si", "Ni", "Ni", "Sc", "Sc", "Sc", "Sc", "Si", "Ni", "Ni", "Si", "Ni", "Si", "Si", "Ni", "Al", "Al", "Al", "Al", "Al", "Al", "Al", "N", "N", "N", "N", "N", "N", "N", "Al", "Al", "Al", "Al", "Al", "Al", "Al", "N", "N", "N", "N", "N", "N", "N", "Al", "Al", "Al", "Al", "Al", "Al", "Al", "N", "N", "N", "N", "N", "N", "N", "Al", "Al", "Al", "Al", "Al", "Al", "Al", "N", "N", "N", "N", "N", "N", "N", "Al", "Al", "Al", "Al", "Al", "Al", "Al", "N", "N", "N", "N", "N", "N", "N", "Al", "Al", "Al", "Al", "Al", "Al", "Al", "N", "N", "N", "N", "N", "N", "N", "Al", "Al", "Al", "Al", "Al", "Al", "Al", "N", "N", "N", "N", "N", "N", "N", "Al", "Al", "Al", "Al", "Al", "Al", "Al", "N", "N", "N", "N", "N", "N", "N", "Al", "Al", "Al", "Al", "Al", "Al", "Al", "N", "N", "N", "N", "N", "N", "N", "Sc", "Sc", "Sc", "Sc", "Sc", "Si", "Si", "Ni", "Ni", "Si", "Si", "Ni", "Ni", "Sc", "Sc", "Sc", "Sc", "Ni", "Ni", "Si", "Si", "Si", "Si", "Ni", "Ni", "Sc", "Sc", "Sc", "Sc", "Ni", "Ni", "Si", "Si"], "cartesian_positions_angstrom": [[2.301, 5.082, -15.363], [-0.783, 2.415, -15.336], [1.556, 2.819, -15.252], [4.628, 5.545, -15.111], [-6.851, 3.023, -13.991], [-3.652, 5.764, -13.997], [-0.131, 4.825, -13.998], [-3.251, 2.083, -13.984], [1.579, 2.806, -12.862], [2.458, 5.042, -12.877], [-0.766, 2.303, -12.834], [4.732, 5.429, -12.664], [-4.663, 3.658, -12.537], [-2.245, 4.081, -12.479], [0.862, 6.761, -12.432], [-1.472, 6.3, -12.086], [3.089, 5.359, -10.347], [-1.523, 2.687, -10.299], [-0.022, 0.012, -10.264], [1.564, 2.683, -10.263], [-3.103, 5.345, -10.262], [0.005, 5.39, -10.234], [-4.664, 2.707, -10.204], [3.123, 3.575, -9.701], [0.019, 3.598, -9.688], [-1.577, 0.9, -9.687], [-1.564, 6.283, -9.67], [-6.241, 3.589, -9.667], [1.569, 6.27, -9.649], [-3.093, 3.565, -9.632], [3.112, 3.588, -7.763], [-1.564, 0.898, -7.758], [0.003, 3.587, -7.752], [-6.221, 3.59, -7.737], [-1.556, 6.281, -7.727], [1.56, 6.272, -7.73], [-3.098, 3.582, -7.721], [1.558, 2.695, -7.185], [-0.003, 5.38, -7.182], [-0.009, 0.003, -7.18], [-3.105, 5.381, -7.176], [-4.664, 2.69, -7.176], [-1.543, 2.685, -7.175], [3.109, 5.373, -7.175], [-4.66, 2.69, -5.261], [-3.107, 5.381, -5.261], [-1.548, 2.687, -5.262], [0.0, 5.378, -5.262], [-0.003, 0.002, -5.263], [1.556, 2.692, -5.268], [3.108, 5.377, -5.263], [-6.214, 3.588, -4.689], [3.106, 3.585, -4.684], [-3.104, 3.585, -4.689], [-1.553, 6.277, -4.689], [-1.554, 0.896, -4.684], [0.002, 3.586, -4.687], [1.553, 6.275, -4.689], [-6.212, 3.586, -2.781], [3.106, 3.586, -2.781], [-3.106, 3.586, -2.781], [-1.553, 6.276, -2.781], [-1.553, 0.897, -2.781], [0.0, 3.586, -2.781], [1.553, 6.276, -2.781], [-4.659, 2.69, -2.193], [-3.106, 5.38, -2.193], [-1.553, 2.69, -2.193], [0.0, 5.38, -2.193], [0.0, 0.0, -2.193], [1.553, 2.69, -2.193], [3.106, 5.38, -2.193], [-4.659, 2.69, -0.294], [-3.106, 5.38, -0.294], [-1.553, 2.69, -0.294], [0.0, 5.38, -0.294], [0.0, 0.0, -0.294], [1.553, 2.69, -0.294], [3.106, 5.38, -0.294], [-6.212, 3.586, 0.294], [3.106, 3.586, 0.294], [-3.106, 3.586, 0.294], [-1.553, 6.276, 0.294], [-1.553, 0.897, 0.294], [0.0, 3.586, 0.294], [1.553, 6.276, 0.294], [-6.212, 3.586, 2.193], [3.106, 3.586, 2.193], [-3.106, 3.586, 2.193], [-1.553, 6.276, 2.193], [-1.553, 0.897, 2.193], [0.0, 3.586, 2.193], [1.553, 6.276, 2.193], [-4.659, 2.69, 2.781], [-3.106, 5.38, 2.781], [-1.553, 2.69, 2.781], [0.0, 5.38, 2.781], [0.0, 0.0, 2.781], [1.553, 2.69, 2.781], [3.106, 5.38, 2.781], [-4.66, 2.686, 4.666], [-3.101, 5.379, 4.667], [-1.555, 2.692, 4.667], [0.001, 5.384, 4.666], [-0.003, -0.003, 4.669], [1.555, 2.69, 4.666], [3.111, 5.381, 4.667], [-6.214, 3.582, 5.279], [3.112, 3.586, 5.279], [-3.113, 3.586, 5.288], [-1.552, 6.274, 5.303], [-1.551, 0.901, 5.293], [-0.001, 3.592, 5.276], [1.556, 6.272, 5.292], [-6.224, 3.578, 7.149], [-0.001, 3.604, 7.144], [3.117, 3.582, 7.149], [-3.124, 3.59, 7.162], [-1.546, 0.91, 7.171], [1.561, 6.26, 7.166], [-1.551, 6.274, 7.189], [1.55, 2.69, 7.742], [-1.557, 2.723, 7.776], [3.127, 5.368, 7.795], [-4.679, 2.672, 7.79], [-0.003, 0.004, 7.81], [-3.112, 5.371, 7.815], [0.015, 5.38, 7.822], [-1.558, 2.797, 9.631], [1.547, 2.698, 9.588], [3.201, 5.329, 9.657], [-4.744, 2.631, 9.645], [-1.559, 8.062, 9.687], [-3.103, 5.376, 9.692], [0.017, 5.376, 9.704], [-1.542, 1.022, 10.318], [-1.547, 6.268, 10.31], [-3.208, 3.539, 10.367], [-6.241, 3.634, 10.361], [0.048, 3.585, 10.38], [3.073, 3.529, 10.372], [1.653, 6.216, 10.39], [-3.095, 1.785, 11.887], [-0.073, 1.792, 11.927], [-4.666, 4.406, 11.931], [1.662, 4.527, 12.045], [-1.534, 6.178, 12.456], [4.524, 5.382, 13.579], [1.512, 2.633, 13.838], [-6.989, 3.007, 13.836], [-3.876, 5.806, 13.842], [-2.394, 3.93, 13.939], [0.773, 6.616, 13.977], [-0.081, 4.389, 14.161], [-3.204, 1.751, 14.426], [-0.667, 1.919, 15.389], [2.51, 4.68, 15.418], [-4.814, 3.663, 15.421], [-1.744, 6.389, 15.459], [0.82, 6.603, 16.518], [-2.292, 3.892, 16.493], [-3.06, 1.646, 16.808], [0.041, 4.336, 16.663], [-6.948, 3.011, 17.218], [-3.854, 5.691, 17.216], [4.705, 5.238, 17.506], [1.583, 2.56, 17.447], [-0.998, 2.441, 18.542], [2.068, 5.095, 18.541], [-1.374, 5.97, 18.551], [-4.49, 3.31, 18.579], [0.663, 0.465, 19.644], [3.795, 3.164, 19.658], [4.544, 5.416, 19.868], [1.455, 2.705, 19.889]]}, "structure_relaxed_in_r2scan": {"lattice_angstrom": [[6.212, 5.38, 0.0], [-7.765, 2.69, 0.0], [-1.668, 1.644, 35.719]], "species": ["Si", "Si", "Ni", "Ni", "Sc", "Sc", "Sc", "Sc", "Si", "Ni", "Ni", "Si", "Ni", "Si", "Si", "Ni", "Al", "Al", "Al", "Al", "Al", "Al", "Al", "N", "N", "N", "N", "N", "N", "N", "Al", "Al", "Al", "Al", "Al", "Al", "Al", "N", "N", "N", "N", "N", "N", "N", "Al", "Al", "Al", "Al", "Al", "Al", "Al", "N", "N", "N", "N", "N", "N", "N", "Al", "Al", "Al", "Al", "Al", "Al", "Al", "N", "N", "N", "N", "N", "N", "N", "Al", "Al", "Al", "Al", "Al", "Al", "Al", "N", "N", "N", "N", "N", "N", "N", "Al", "Al", "Al", "Al", "Al", "Al", "Al", "N", "N", "N", "N", "N", "N", "N", "Al", "Al", "Al", "Al", "Al", "Al", "Al", "N", "N", "N", "N", "N", "N", "N", "Al", "Al", "Al", "Al", "Al", "Al", "Al", "N", "N", "N", "N", "N", "N", "N", "Al", "Al", "Al", "Al", "Al", "Al", "Al", "N", "N", "N", "N", "N", "N", "N", "Sc", "Sc", "Sc", "Sc", "Sc", "Si", "Si", "Ni", "Ni", "Si", "Si", "Ni", "Ni", "Sc", "Sc", "Sc", "Sc", "Ni", "Ni", "Si", "Si", "Si", "Si", "Ni", "Ni", "Sc", "Sc", "Sc", "Sc", "Ni", "Ni", "Si", "Si"], "cartesian_positions_angstrom": [[2.344, 5.078, -15.34], [-0.759, 2.404, -15.333], [1.582, 2.821, -15.291], [4.669, 5.528, -15.214], [-6.857, 3.076, -14.054], [-3.634, 5.768, -14.067], [-0.097, 4.842, -14.027], [-3.217, 2.1, -14.005], [1.629, 2.833, -12.856], [2.438, 5.075, -12.894], [-0.746, 2.328, -12.896], [4.722, 5.446, -12.708], [-4.644, 3.696, -12.552], [-2.22, 4.134, -12.46], [0.851, 6.839, -12.454], [-1.466, 6.368, -12.253], [3.088, 5.359, -10.378], [-1.532, 2.707, -10.33], [-0.02, -0.013, -10.297], [1.567, 2.683, -10.298], [-3.077, 5.34, -10.278], [-0.014, 5.413, -10.285], [-4.668, 2.702, -10.238], [3.134, 3.571, -9.706], [0.022, 3.609, -9.698], [-1.57, 0.904, -9.704], [-1.564, 6.282, -9.617], [-6.25, 3.589, -9.668], [1.566, 6.264, -9.647], [-3.102, 3.559, -9.614], [3.115, 3.586, -7.793], [-1.561, 0.899, -7.792], [0.004, 3.593, -7.787], [-6.224, 3.589, -7.766], [-1.556, 6.281, -7.735], [1.558, 6.269, -7.757], [-3.102, 3.58, -7.736], [1.557, 2.697, -7.185], [0.0, 5.378, -7.165], [-0.01, 0.008, -7.167], [-3.109, 5.379, -7.161], [-4.669, 2.687, -7.167], [-1.54, 2.686, -7.174], [3.112, 5.373, -7.175], [-4.662, 2.689, -5.272], [-3.11, 5.38, -5.27], [-1.548, 2.686, -5.277], [0.001, 5.376, -5.272], [-0.004, 0.005, -5.274], [1.556, 2.693, -5.284], [3.109, 5.378, -5.279], [-6.213, 3.59, -4.676], [3.105, 3.588, -4.673], [-3.104, 3.584, -4.677], [-1.553, 6.278, -4.676], [-1.554, 0.897, -4.672], [0.002, 3.584, -4.675], [1.554, 6.275, -4.676], [-6.212, 3.586, -2.781], [3.106, 3.586, -2.781], [-3.106, 3.586, -2.781], [-1.553, 6.276, -2.781], [-1.553, 0.897, -2.781], [0.0, 3.586, -2.781], [1.553, 6.276, -2.781], [-4.659, 2.69, -2.193], [-3.106, 5.38, -2.193], [-1.553, 2.69, -2.193], [0.0, 5.38, -2.193], [0.0, 0.0, -2.193], [1.553, 2.69, -2.193], [3.106, 5.38, -2.193], [-4.659, 2.69, -0.294], [-3.106, 5.38, -0.294], [-1.553, 2.69, -0.294], [0.0, 5.38, -0.294], [0.0, 0.0, -0.294], [1.553, 2.69, -0.294], [3.106, 5.38, -0.294], [-6.212, 3.586, 0.294], [3.106, 3.586, 0.294], [-3.106, 3.586, 0.294], [-1.553, 6.276, 0.294], [-1.553, 0.897, 0.294], [0.0, 3.586, 0.294], [1.553, 6.276, 0.294], [-6.212, 3.586, 2.193], [3.106, 3.586, 2.193], [-3.106, 3.586, 2.193], [-1.553, 6.276, 2.193], [-1.553, 0.897, 2.193], [0.0, 3.586, 2.193], [1.553, 6.276, 2.193], [-4.659, 2.69, 2.781], [-3.106, 5.38, 2.781], [-1.553, 2.69, 2.781], [0.0, 5.38, 2.781], [0.0, 0.0, 2.781], [1.553, 2.69, 2.781], [3.106, 5.38, 2.781], [-4.66, 2.686, 4.675], [-3.101, 5.379, 4.677], [-1.554, 2.692, 4.679], [-0.001, 5.383, 4.675], [-0.003, -0.004, 4.679], [1.555, 2.689, 4.677], [3.111, 5.38, 4.677], [-6.214, 3.582, 5.263], [3.113, 3.586, 5.263], [-3.112, 3.587, 5.268], [-1.551, 6.274, 5.289], [-1.55, 0.9, 5.276], [0.001, 3.592, 5.261], [1.556, 6.271, 5.271], [-6.223, 3.579, 7.154], [0.004, 3.603, 7.152], [3.118, 3.579, 7.156], [-3.124, 3.591, 7.161], [-1.542, 0.908, 7.176], [1.562, 6.259, 7.165], [-1.549, 6.271, 7.198], [1.553, 2.689, 7.719], [-1.558, 2.723, 7.735], [3.126, 5.37, 7.758], [-4.676, 2.671, 7.753], [-0.0, 0.002, 7.779], [-3.111, 5.369, 7.785], [0.018, 5.38, 7.792], [-1.559, 2.788, 9.61], [1.553, 2.695, 9.597], [3.196, 5.335, 9.641], [-4.736, 2.636, 9.629], [-1.555, 8.063, 9.688], [-3.115, 5.371, 9.696], [0.026, 5.368, 9.71], [-1.534, 1.018, 10.251], [-1.546, 6.261, 10.269], [-3.202, 3.537, 10.309], [-6.228, 3.625, 10.302], [0.038, 3.572, 10.308], [3.076, 3.548, 10.308], [1.652, 6.222, 10.34], [-3.091, 1.774, 11.871], [-0.086, 1.842, 11.938], [-4.687, 4.328, 12.001], [1.771, 4.519, 12.086], [-1.538, 6.154, 12.428], [4.508, 5.367, 13.529], [1.487, 2.628, 13.869], [-6.998, 3.022, 13.806], [-3.893, 5.797, 13.829], [-2.396, 3.916, 13.899], [0.747, 6.624, 13.933], [-0.077, 4.382, 14.133], [-3.237, 1.728, 14.368], [-0.722, 1.945, 15.35], [2.491, 4.71, 15.399], [-4.818, 3.642, 15.425], [-1.746, 6.385, 15.448], [0.78, 6.627, 16.521], [-2.334, 3.935, 16.524], [-3.094, 1.678, 16.774], [0.004, 4.362, 16.614], [-7.0, 3.04, 17.21], [-3.883, 5.724, 17.214], [4.654, 5.279, 17.424], [1.54, 2.597, 17.312], [-0.995, 2.426, 18.497], [2.066, 5.076, 18.502], [-1.398, 6.002, 18.554], [-4.54, 3.343, 18.572], [0.671, 0.425, 19.679], [3.81, 3.132, 19.671], [4.552, 5.382, 19.809], [1.454, 2.672, 19.83]]}}], "notes_on_the_results": {"notes": ["the search could add or remove atoms at the chemical potentials given, as if from a reservoir, and the interface energy includes what that gained; had the two crystals been their only source, with pure elements left over, the same cells would give 2.12 J/m², or less if those elements reacted in turn"]}, "run_times": ["structure search with the learned potential PET-MAD (175 atoms): 839 s on 16 vCPUs (AMD EPYC).", "r²SCAN relaxation in our DFT code (175 atoms): 150 s on 16 vCPUs (AMD EPYC).", "r²SCAN single point in our DFT code (175 atoms): 1,354 s on 16 vCPUs (Intel Xeon)."]}